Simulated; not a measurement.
{"formula": "LaAuInGa", "space_group": "F-43m", "property": "relaxed structure and formation energy", "method": {"name": "r²SCAN", "program": "dft", "known_error": "On alloys and other crystals with few anions or none in our tests, it missed measured formation enthalpies by 0.05 eV per atom and volumes by 1.5% on average. Its competing phases and elements may have used any of our builds. Put on one zero, their energies agreed within 0.13 meV per atom in nine of ten, but about one magnetic run in fifty ended in another state."}, "notes": ["A learned potential took the relaxation's first steps, and DFT finished it. No distortion of lower symmetry was looked for, except any that an order of spins or orbitals brings, so the crystal may be unstable against one.", "The values with spin–orbit coupling rest on a further run, with no atom moved. All the others leave it out.", "The hull is built from a list of measured and predicted phases of these elements, in the same method. Most of those were relaxed by a learned potential and then loosely by DFT, which in a few left the potential's cell as it was.", "In our tests the cohesive energies of 22 transition metals missed by 0.4 eV per atom on average, and a compound carries its elements' errors in proportion.", "The states at the Fermi level are averaged over about 0.1 eV.", "The formation energy is relative to double hcp La, fcc Au, tetragonal In and α-Ga.", "Our list of phases has no other structure of this formula, so none was compared."], "structure": {"cell": {"a": 7.186}, "sites": [["La", "4a", 0, 0, 0], ["Au", "4c", 0.25, 0.25, 0.25], ["In", "4b", 0.5, 0.5, 0.5], ["Ga", "4d", 0.75, 0.75, 0.75]], "relaxed_in": "r²SCAN", "before_relaxation": {"source": "a calculated one from the Alexandria database", "space_group": "F-43m", "cell": {"a": 7.229}, "sites": [["La", "4a", 0, 0, 0], ["Au", "4c", 0.25, 0.25, 0.25], ["In", "4b", 0.5, 0.5, 0.5], ["Ga", "4d", 0.75, 0.75, 0.75]]}}, "values": {"formation_energy_eV_per_atom": -0.617, "energy_above_hull_meV_per_atom": 143, "cohesive_energy_eV_per_atom": 3.77, "band_gap_eV": 0.0, "states_at_fermi_level_per_eV_per_atom": 0.35, "unenhanced_sommerfeld_coefficient_mJ_per_K2_per_mol_of_atoms": 0.84, "density_g_per_cm3": 9.31, "volume_Å3_per_atom": 23.2, "magnetic_order": "none", "formation_energy_with_spin_orbit_eV_per_atom": -0.619, "band_gap_with_spin_orbit_eV": 0.0, "states_at_fermi_level_with_spin_orbit_per_eV_per_atom": 0.34, "dimensions_of_bonding": 3, "is_polar": false, "nearest_neighbours_Å": {"Au–In": 3.11, "La–Au": 3.11, "La–Ga": 3.11}, "neighbours": {"La": "4 Au at 3.11 Å, 4 Ga at 3.11 Å and 6 In at 3.59 Å", "Au": "4 La at 3.11 Å and 4 In at 3.11 Å", "In": "4 Au at 3.11 Å, 4 Ga at 3.11 Å and 6 La at 3.59 Å", "Ga": "4 La at 3.11 Å and 4 In at 3.11 Å"}, "shortest_distances_of_other_pairs_Å": {"Au–Ga": 3.59}, "lowest_mixture_of_other_formulas": [{"formula": "La3Au4In7", "space_group": "C2/m", "share_of_atoms": 0.389, "formation_energy_eV_per_atom": -0.693, "structure_is_from": "Alexandria"}, {"formula": "La2Au3Ga5", "space_group": "Ibam", "share_of_atoms": 0.278, "formation_energy_eV_per_atom": -0.757, "structure_is_from": "Alexandria"}, {"formula": "LaGa2", "space_group": "P6/mmm", "share_of_atoms": 0.167, "formation_energy_eV_per_atom": -0.819, "structure_is_from": "the Materials Project"}, {"formula": "LaAuIn", "space_group": "P-62m", "share_of_atoms": 0.167, "formation_energy_eV_per_atom": -0.866, "structure_is_from": "the Materials Project"}], "energy_above_that_mixture_meV_per_atom": 143}, "notes_on_the_results": {"notes": ["No lower state came from starting with parallel or opposed spins."]}, "run_times": {"relaxation_and_ground_state": ["The learned potential PET-MAD, first guess at the structure, which DFT may not use (4 atoms): 15 s on 4 vCPUs (AMD EPYC).", "r²SCAN single point, 10 runs: from 3 s (4 atoms, 7×7×7 k-mesh, light settings) to 26 s (8 atoms, 256 k-points, spin-polarised, light settings) on 4 vCPUs, summing to 93 s.", "r²SCAN relaxation, 2 runs (4 atoms, 4 steps): 9 s (6×6×6 k-mesh) and 11 s (13×13×13 k-mesh) on 4 vCPUs.", "r²SCAN single point with band energies (4 atoms, 8×8×8 k-mesh, bands at 96 k-points): 15 s on 4 vCPUs (Intel Xeon).", "r²SCAN single point with density of states (4 atoms, 12×12×12 k-mesh): 9 s on 4 vCPUs (AMD EPYC).", "r²SCAN+SOC single point with density of states (4 atoms, 12×12×12 k-mesh): 21 s on 16 vCPUs (Intel Xeon).", "Together these used 16 vCPU-minutes."]}}